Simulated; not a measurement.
{"formula": "Hf3TiO8", "space_group": "P-1", "property": "point defect", "of": {"defect": "O vacancy", "site": ["O", "2i", 0.426, 0.6567, 0.9168]}, "method": {"name": "HSE06 supercell at one k-point, with the atoms relaxed from where r²SCAN left them after a search in PBEsol, and corrected for its size, with r²SCAN's changes of energy in a larger supercell of 192 atoms", "program": "VASP 6.6.1, with our DFT code for the band gap and the permittivities, and pydefect 0.10.1 for the correction", "known_error": "Seven anion vacancies' levels were 0.5 eV from measured ones on average; those tests had no larger supercell and no relaxation in the hybrid."}, "notes": ["An element's sites are numbered in the order in which the structure lists them.", "The remaining notes are on the crystal's structure and ground state.", "In a wide-gap oxide of Ti, V, Nb, Ta, Mo or W, the gap in r²SCAN is typically 0 to 15% below the measured edge of absorption, by our tests."], "caution": "Some of these results are doubtful; see the notes after them.", "structure": {"cell": {"a": 5.044, "b": 5.26, "c": 10.203, "alpha": 90.66, "beta": 90.83, "gamma": 99.17}, "sites": [["Hf", "2i", 0.2154, 0.2859, 0.4804], ["Hf", "2i", 0.2183, 0.2916, 0.9786], ["Hf", "2i", 0.2201, 0.794, 0.7704], ["Ti", "2i", 0.2484, 0.7938, 0.2731], ["O", "2i", 0.0391, 0.0346, 0.6243], ["O", "2i", 0.0505, 0.0217, 0.1219], ["O", "2i", 0.0613, 0.533, 0.6248], ["O", "2i", 0.0633, 0.5293, 0.1342], ["O", "2i", 0.4273, 0.6471, 0.407], ["O", "2i", 0.426, 0.6567, 0.9168], ["O", "2i", 0.4337, 0.137, 0.3383], ["O", "2i", 0.4449, 0.16, 0.8323]], "relaxed_in": "r²SCAN", "starting_structure": "an ordered model of a disordered alloy, made by putting other elements into a structure from the Materials Project or the Crystallography Open Database and relaxing it with the learned potential PET-OMat"}, "values": {"host_band_gap_eV": 4.67, "stable_charges": [2, 1, 0], "further_charges_may_be_stable": true, "transition_levels": [{"charges": "+2/+1", "above_valence_band_eV": 3.96, "below_conduction_band_eV": 0.71}, {"charges": "+1/0", "above_valence_band_eV": 4.18, "below_conduction_band_eV": 0.49}], "capture_of_a_carrier": {"charge_before": 1, "captures": "hole", "zero_phonon_line_eV": 3.96, "relaxation_energy_eV": 1.41, "mean_phonon_energy_meV": 45, "huang_rhys_factor": 31.4, "classical_barrier_to_nonradiative_capture_eV": 1.16, "emission_peak_if_radiative_eV": 2.55, "emission_width_at_300_K_eV": 0.71}}, "ground_state": {"method": "r²SCAN", "program": "our DFT code", "energy_above_hull_meV_per_atom": 27, "magnetic_order": "none"}, "notes_on_the_results": {"notes": ["Charges from +2 to 0 were calculated, in a supercell of 96 atoms whose images lie 10.5 Å apart. There, at one mean-value k-point, away from Γ, VASP relaxed 19 defect structures with PBEsol, and then, with r²SCAN, the best at each charge that the defect held. A relaxation stops, often at its first step in the second functional, once it is predicted to gain under 4 meV more in the first or 8 meV in the second, and that gain is counted. One that runs out of steps may have up to 50 meV left. The size correction (after Kumagai and Oba) uses a static permittivity of 18 to 30 by axis. Each of three sites of O had its own search through the charges. The numbers here are for the site O6, on which the defect costs least in r²SCAN, to within 0.1 eV, in mid-gap. Of the eight sites that O has, only three were calculated.", "VASP then relaxed the perfect cell and three of the defect's structures in HSE06, on the same lattice. The perfect cell's atoms moved by up to 0.02 Å, which gained 0.06 eV, and the defect's structures were given the same moves beforehand. The valence-band top is the perfect cell's highest level, moved by r²SCAN's step from its k-point to the true top. The gap of 4.67 eV is HSE06's by our DFT code on r²SCAN's structure, plus the 0.08 eV by which relaxing widened it at the cell's k-point. These values leave out spin–orbit coupling, which hardly changes the ground state's gap.", "With r²SCAN, VASP also relaxed the states that are stable or nearly so in a larger supercell, of 192 atoms whose images lie 13.4 Å apart, and corrected them likewise. That changed their energies by 0.00 eV at +2, 0.00 eV at +1 and +0.01 eV at 0. HSE06 wasn't run in that cell, and its energies at those charges are given the same changes.", "As the Fermi level rises through the gap, the defect's charge goes from +2 to +1, then 0. (+2/+1) lies 3.96 eV above the valence-band top and 0.71 eV below the conduction-band bottom. (+1/0) lies 4.18 eV above the valence-band top and 0.49 eV below the conduction-band bottom. No negative state was found to be stable in the gap.", "Counting from the valence-band top, the study from r²SCAN's energies, in HSE06's gap of 4.59 eV on r²SCAN's structure, has (+2/+1) at 3.70 eV; (+1/0) at 3.98 eV.", "At a charge of +2, its 3 nearest Hf (at first 2.01 to 2.13 Å away) move about 0.2 Å outwards. At a charge of +1, with one unpaired electron and 71% of the atoms' spin on three Hf, its 3 nearest Hf (at first 2.01 to 2.13 Å away) move about 0.1 Å outwards. At a charge of 0, its 3 nearest Hf (at first 2.01 to 2.13 Å away) move by under 0.05 Å on average.", "The defect's own relaxation in HSE06 gained 0.02 eV at +2, 0.02 eV at +1 and 0.08 eV at 0.", "At a charge of +1 the defect can capture a hole from the valence-band top, which frees 3.96 eV. The atoms then move, by 4.9 amu^½ Å in mass-weighted distance, and give 1.41 eV to phonons, so the emission peaks at 2.55 eV. Of that relaxation, 0.29 eV is the correction for the cell's size, mostly for the ions' polarisation beyond it. The motion and its forces are only those within the cell. By the forces that set off that motion, the phonons' mean energy is 45 meV, and so the Huang–Rhys factor is 31. That makes the band 0.59 eV wide at half its height in the cold, and 0.71 eV at 300 K. The two states' parabolas cross 1.2 eV up, which is the classical barrier to capture without light. Any error in HSE06's gap passes into these energies. Stiff modes rule the phonons' mean energy, so the Huang–Rhys factor is a lower bound. In our one test, HSE06 put the emission of C in GaN 0.6 eV too low.", "No run was made at a negative charge, since the search stops where PBEsol shows no level of the defect's own for more electrons, so such a state isn't ruled out.", "The levels on the other sites are only for information, and are from r²SCAN's energies in the first supercell, counted from HSE06's valence-band top. On O2 it costs 0.19 eV more in mid-gap, and has (+2/+1) at 3.50 eV; (+1/0) at 3.60 eV. On O1 it costs 0.32 eV more in mid-gap, and has (+2/+1) at 3.22 eV; (+1/0) at 3.54 eV. Another site is within 0.1 eV of the cheapest somewhere in the gap, and its donor and deepest levels may differ from the reported site's by over 0.25 eV, so the real crystal may have both sites' levels.", "The charge +1 is stable by only 0.11 eV, which is within this method's error, so it may not be stable at all. In such a compound of Ti, HSE06's gap may be too wide as well as too narrow, and the levels' depths err with it."]}, "run_times": {"this_property": ["Our DFT code, r²SCAN single point (24 atoms, 40 k-points): 21 s on 4 vCPUs (Intel Xeon 6975P-C).", "Our DFT code, HSE06 single point with band energies (24 atoms, 18 k-points, bands at 7 k-points): 2.8 min on 16 vCPUs (AMD EPYC).", "Our DFT code, r²SCAN single point with band energies (24 atoms, 72 k-points, bands at 4 k-points): 32 s on 4 vCPUs (Intel Xeon 6975P-C).", "Our DFT code, r²SCAN DFPT Γ-point phonons, permittivity and Born charges with their ground state (24 atoms, 40 k-points, further k-points of its own for the field's response): 3.3 min on 16 vCPUs (Intel Xeon).", "pydefect, finite-size charge corrections, 24 runs: 2 to 3 s each on 4 vCPUs, summing to 57 s.", "Its runs, timed or not, include those on the perfect crystal, and the semilocal search for the defect's structures."]}}